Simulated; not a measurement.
{"formula": "InSiSe3", "space_group": "P-31m", "property": "point defect", "of": {"defect": "P on Se's site"}, "method": {"name": "HSE06 supercell at one k-point, with the atoms held where r²SCAN+rVV10 left them after a search in PBEsol, and corrected for its size", "program": "VASP 6.6.1, with our DFT code for the band gap and the permittivities, and pydefect 0.10.1 for the correction", "known_error": "Only two deep acceptors' levels were checked, which were 0.06 and 0.13 eV deeper than measured; it binds localised holes less deeply than our study in r²SCAN, by up to 2 eV in the widest gaps."}, "notes": ["Charges from +1 to −1 were calculated, in a supercell of 60 atoms whose images lie 11.3 Å apart. There, at one mean-value k-point, away from Γ, VASP relaxed nine defect structures with PBEsol, and then, with r²SCAN+rVV10, the best at each charge that the defect held. A relaxation stops, often at its first step in the second functional, once it is predicted to gain under 4 meV more in the first or 8 meV in the second, and that gain is counted. One that runs out of steps may have up to 50 meV left. The size correction (after Kumagai and Oba) uses a static permittivity of 6.4 to 16.7 by axis.", "Only the nearest neighbours are listed, so longer bonds may be left out.", "The remaining notes are on the crystal's structure and ground state.", "The gap in r²SCAN+rVV10 is typically 20 to 30% too narrow, by our tests."], "values": {"host_band_gap_eV": 1.64, "stable_charges": [1, 0, -1], "transition_levels": [{"charges": "+1/0", "above_valence_band_eV": 0.33, "below_conduction_band_eV": 1.3}, {"charges": "0/-1", "above_valence_band_eV": 0.59, "below_conduction_band_eV": 1.04}]}, "structure": {"cell": {"a": 6.519, "c": 6.788}, "sites": [["In", "2c", "1/3", "2/3", 0], ["Si", "2e", 0, 0, 0.1677], ["Se", "6k", 0.3362, 0, 0.2608]], "relaxed_in": "r²SCAN+rVV10", "starting_structure": "a calculated one, made by putting other elements into a structure from the Materials Project or the Crystallography Open Database and relaxing it with the learned potential PET-OMat"}, "ground_state": {"method": "r²SCAN+rVV10", "program": "our DFT code", "energy_above_hull_meV_per_atom": 0, "magnetic_order": "none"}, "notes_on_the_results": {"notes": ["VASP then ran HSE06 on four of the defect's structures and on the perfect cell, with the atoms held. Those are the states that were stable in r²SCAN or might become so, and the hybrid hasn't tested any other charge. The valence-band top is the perfect cell's highest level, moved by r²SCAN's step from its k-point to the true top, and the gap of 1.6 eV is HSE06's by our DFT code.", "As the Fermi level rises through the gap, the defect's charge goes from +1 to 0, then −1. (+1/0) lies 0.33 eV above the valence-band top and 1.30 eV below the conduction-band bottom. (0/−1) lies 0.59 eV above the valence-band top and 1.04 eV below the conduction-band bottom.", "Counting from the valence-band top, the study from r²SCAN+rVV10's energies, in the same gap, has (+1/0) unsettled at 0.13 eV; (0/−1) at 0.64 eV. That study's energy at a charge of 0 isn't plain r²SCAN's, whose self-interaction tends to spread a carrier. The trapped hole's energy is taken from its orbital, as calculated in the same structure without that carrier.", "At a charge of −1, it has 1 Si at 2.21 Å and 2 In at 2.61 Å, where Se had 1 Si at 2.28 Å and 2 In at 2.80 Å. At a charge of 0, with one unpaired electron and 54% of the atoms' spin on one P, it has 1 Si at 2.20 Å and 2 In at 2.61 to 2.65 Å, where Se had 1 Si at 2.28 Å and 2 In at 2.80 Å. At a charge of +1, it has 1 Si at 2.40 Å, 1 Se at 2.44 Å and 1 In at 2.56 Å, where Se had 1 Si at 2.28 Å, and lies 1.2 Å off the site.", "With self-interaction taken out, the study in r²SCAN traps a hole 0.64 eV from the valence-band top, at a charge of 0. Methods can differ by half an eV or more on such a carrier, even on one structure."]}, "run_times": {"this_property": ["Our DFT code, r²SCAN single point, 2 runs (10 atoms): 7 s (4×4×4 k-mesh) and 15 s (192 k-points) on 4 vCPUs (Intel Xeon).", "Our DFT code, r²SCAN single point with band energies, 4 runs (10 atoms): from 7 s (4×4×4 k-mesh, bands at 15 k-points) to 13 s (4×4×4 k-mesh, bands at 55 k-points) on 4 vCPUs, summing to 40 s.", "Our DFT code, HSE06 single point with band energies (10 atoms, 4×4×4 k-mesh, bands at 3 k-points): 64 s on 16 vCPUs (AMD EPYC).", "Our DFT code, r²SCAN DFPT Γ-point phonons, permittivity and Born charges with their ground state (10 atoms, 4×4×4 k-mesh, 6×6×6 k-mesh for the density and further k-points of its own for the field's response): 80 s on 16 vCPUs (AMD EPYC).", "pydefect, finite-size charge corrections, 31 runs: 2 to 7 s each on 4 vCPUs (AMD EPYC), summing to 2.1 min.", "Its runs, timed or not, include those on the perfect crystal, and the semilocal search for the defect's structures."]}}